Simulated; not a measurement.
{"formula": "NpH2Br", "space_group": "R-3m", "property": "magnetic ground state among collinear orders", "method": {"name": "r²SCAN+rVV10", "program": "dft", "known_error": "On compounds of Ce, Yb and the actinides in our tests, it told rightly whether a magnet has a net moment or is an antiferromagnet in 29 of 41, and gave moments to 30 of 43 that have no magnetic order."}, "notes": ["The moments are spins alone, and a site's is that within a sphere whose radius is about 0.4 of its atom's shortest bond.", "The values with spin–orbit coupling rest on a further run, with no atom moved and the spins started along c. All the others leave it out. A small change in an actinide's spin doesn't show that the coupling matters little.", "A partly filled 5f shell has several states in r²SCAN, and a calculation can end in one that is up to 0.1 eV per atom above the lowest, with another gap and another ranking of the magnetic orders.", "The moments on neptunium are the spins alone, without the orbital moment, which opposes the spin and is usually as large or larger. The real moments on neptunium, and their order, may be quite different, or they may vanish.", "The fillings of the 5f orbitals in these states weren't compared, so some of the difference between them may not be a coupling of the spins.", "r²SCAN puts the filled 5f levels of neptunium too high and the empty ones too low, so the real gap may be much wider than r²SCAN's.", "With spin–orbit coupling a gap in r²SCAN+rVV10 is usually too narrow, so it needn't be nearer the real one than the gap without."], "caution": "Some of these results are doubtful; see the notes after them.", "values": {"magnetic_order": "antiferromagnetic", "kind_of_order_is_decided_in_this_method": true, "net_moment_μB_per_formula_unit": 0.0, "site_moments_μB": {"Np": [3.22, -3.22]}, "with_spin_orbit": {"sizes_of_spin_moments_μB": {"Np": 3.08}}, "without_it_on_the_same_k_points": {"sizes_of_spin_moments_μB": {"Np": 3.22}}, "list_of_orders_from_another_structure_or_filling": [{"order": "spins opposed in none of the Np–Np pairs at 3.87 Å, all at 3.96 Å, all at 3.98 Å and none at 7.12 Å", "energy_meV_per_magnetic_atom": -34}, {"order": "the ground state's order (spins opposed in none of the Np–Np pairs at 3.87 Å, all at 3.96 Å, all at 3.98 Å and all at 7.12 Å)", "energy_meV_per_magnetic_atom": -34}, {"order": "spins opposed in 2/3 of the Np–Np pairs at 3.87 Å, none at 3.96 Å, half at 3.98 Å and all at 7.12 Å", "energy_meV_per_magnetic_atom": -27}, {"order": "spins opposed in 2/3 of the Np–Np pairs at 3.87 Å, all at 3.96 Å, half at 3.98 Å and none at 7.12 Å", "energy_meV_per_magnetic_atom": -20}, {"order": "parallel spins", "energy_meV_per_magnetic_atom": 0}]}, "structure": {"cell": {"a": 3.871, "c": 31.203}, "sites": [["Np", "6c", 0, 0, 0.114], ["H", "6c", 0, 0, 0.1878], ["H", "6c", 0, 0, 0.4541], ["Br", "6c", 0, 0, 0.2833]], "relaxed_in": "r²SCAN+rVV10", "starting_structure": "a calculated one, made by putting other elements into a structure from the Materials Project or the Crystallography Open Database and relaxing it with the learned potential PET-OMat"}, "ground_state": {"method": "r²SCAN+rVV10", "program": "dft", "energy_above_hull_meV_per_atom": 4}, "notes_on_the_results": {"notes": ["By their coarse meshes of k-points, the list's energies can be several meV off.", "The runs in the list of orders had another structure, spin state or filling of the orbitals than the ground state, so their energies don't measure the coupling of its spins.", "Spins are parallel out to 3.87 Å, and opposed in all of the Np–Np pairs at 3.97 Å and in all at 5.55 Å. The spins form alternating (001) layers, 3.3 to 7.1 Å apart.", "This is the lowest state found from 22 collinear starts. The list's distances and energies, per Np, are from rougher runs with fewer k-points, on one structure close to the final one. With the two compared states relaxed and with the full k-points, this state lies 28 meV per Np below parallel spins. The order that is lowest in the list has no final run to set against this one, so the pattern of the opposed spins is in doubt. The list leaves out further states, from +1.9 up.", "Parallel spins gain 42 meV per Np on leaving the crystal's symmetry, under which the electrons share a degenerate level's orbitals equally. That comes from filling some of those orbitals rather than others, together with the distortion, and mostly from the filling if the atoms hardly move. The comparison of the orders allows for it.", "Spin–orbit coupling, which the search of orders leaves out, splits an f shell's levels by itself, so the real crystal may gain nothing by distorting.", "A distortion to a lower symmetry strains the crystal by up to 0.3% and shifts atoms by up to 0.06 Å, which is averaged out in the structure that is given. Before that averaging, Np has 7 H at 2.23 to 2.48 Å."]}}